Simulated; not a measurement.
{"formula": "ZnRhF5", "space_group": "C2/c", "property": "point defect", "of": {"defect": "Li on Zn's site"}, "method": {"name": "r²SCAN supercell at one k-point, searched from several starting structures in PBEsol, corrected for its size, and set against HSE06's band edges", "program": "VASP 6.6.1, with our DFT code for the band edges and the permittivity, and pydefect 0.10.1 for the correction", "known_error": "Twenty-four acceptors' levels were 0.26 eV from measured ones on average, and mostly too deep, and localised holes were up to 0.8 eV too deep; formation energies were 0.5 eV off for Schottky and Frenkel pairs, nearly all in halides, and a like calculation of neutral oxygen vacancies was 0.8 eV off."}, "notes": ["Charges from +1 to −1 were calculated, in a supercell of 70 atoms whose images lie 9.7 Å apart. There, at one mean-value k-point, away from Γ, VASP relaxed eight defect structures with PBEsol, and then, with r²SCAN, the best at each charge that the defect held. A relaxation stops, often at its first step in the second functional, once it is predicted to gain under 4 meV more in the first or 8 meV in the second, and that gain is counted. One that runs out of steps may have up to 50 meV left. The size correction (after Kumagai and Oba) uses a static permittivity of 5.1 to 12.5 by axis.", "Only the nearest neighbours are listed, so longer bonds may be left out. In such a compound of Rh, HSE06's gap may be too wide as well as too narrow, and the levels' depths err with it. The edges' error also passes into the formation energies of charged states, and of those with a shallow or localised carrier.", "The remaining notes are on the crystal's structure and ground state.", "In our tests on compounds of Rh, Ir, Pd, Pt or Au with oxygen or a halogen, the gap in r²SCAN was typically 30 to 50% narrower than HSE06's, which may itself be too wide."], "caution": "Some of these results are doubtful; see the notes after them.", "values": {"host_band_gap_eV": 3.23, "stable_charges": [0, -1], "further_charges_may_be_stable": true, "transition_levels": [{"charges": "0/-1", "above_valence_band_eV": 1.38, "below_conduction_band_eV": 1.85, "kind": "hole localised at the defect"}], "formation_energy_with_fermi_level_at_valence_band_top_eV": {"0": -0.06, "-1": 1.33}, "formation_energy_with_fermi_level_in_mid_gap_eV": -0.29, "growth_for_these_energies": {"favours_the_defect": "most", "chemical_potentials_from_elements_at_0_K_eV": {"Li": -5.26, "Zn": -5.07}, "in_equilibrium_with": ["the phases into which the crystal would decompose, in its place", "solid RhF₃ from the Materials Project", "solid ZnF₂ from the Materials Project", "solid Li₂RhF₆ from the Materials Project", "solid ZnRhF₆ from the Materials Project"]}, "unpaired_electrons": {"0": 1, "-1": 0}, "capture_of_a_carrier": {"charge_before": 0, "captures": "electron", "zero_phonon_line_eV": 1.85, "relaxation_energy_eV": 0.88, "mean_phonon_energy_meV": 64, "huang_rhys_factor": 13.9, "classical_barrier_to_nonradiative_capture_eV": 0.26, "emission_peak_if_radiative_eV": 0.97, "emission_width_at_300_K_eV": 0.61}}, "structure": {"cell": {"a": 8.333, "b": 6.293, "c": 7.351, "beta": 114.21}, "sites": [["Zn", "4e", 0, 0.4811, 0.25], ["Rh", "4a", 0, 0, 0], ["F", "4e", 0, 0.1179, 0.25], ["F", "8f", -0.035, 0.3059, 0.5337], ["F", "8f", 0.2482, 0.5662, 0.8546]], "relaxed_in": "r²SCAN", "starting_structure": "a calculated one from the Alexandria database"}, "ground_state": {"method": "r²SCAN", "program": "our DFT code", "energy_above_hull_meV_per_atom": 71, "magnetic_order": "none"}, "notes_on_the_results": {"notes": ["Aligned by the mean electrostatic potential, HSE06's valence-band top lies 1.28 eV below r²SCAN's, and its conduction-band bottom 0.65 eV above r²SCAN's, whose gap is 1.29 eV with the supercell's settings. Unless it is said below, a deep level stays put while those edges move, so its depth changes by that edge's shift.", "At the level (0/−1) the hole is localised on a single Rh (one with 6 F neighbours). Its energy is taken from the orbital that it empties, in the distorted cell with that orbital filled, since r²SCAN would spread it out, and moves with the valence-band top from r²SCAN to HSE06. It isn't known whether the defect can turn positive, since no starting structure put a second hole into the first one's distortion.", "At a charge of −1, it has 5 F at 1.88 to 2.44 Å, where Zn had 5 F at 1.91 to 2.29 Å. At a charge of 0 the defect has the localised hole. 74% of its orbital is on one Rh, with 12% on one F nearby. The Rh's 6 bonds to F, of 1.93 to 1.99 Å, shorten by between 0.01 and 0.08 Å.", "These energies put the crystal 71 meV per atom above its competing phases of other formulas, so it is taken as level with them, which narrows the chemical potentials' range or fixes them.", "At a charge of 0 the defect can capture an electron from the conduction-band bottom, which frees 1.85 eV. The atoms then move, by 2.7 amu^½ Å in mass-weighted distance, and give 0.88 eV to phonons, so the emission peaks at 0.97 eV. Of that relaxation, 0.33 eV is the correction for the cell's size, mostly for the ions' polarisation beyond it. The motion and its forces are only those within the cell. By the forces that set off that motion, the phonons' mean energy is 64 meV, and so the Huang–Rhys factor is 14. That makes the band 0.56 eV wide at half its height in the cold, and 0.61 eV at 300 K. The two states' parabolas cross 0.26 eV up, which is the classical barrier to capture without light. Any error in HSE06's gap passes into these energies. Stiff modes rule the phonons' mean energy, so the Huang–Rhys factor is a lower bound. The electron is taken from its band's edge, though by this method it first traps itself in this crystal, by 0.61 eV, which would lower the zero-phonon line by as much. In our tests in GaN, this method's emission peaks were 0.15 to 0.9 eV too low.", "By this method a hole also traps itself in the perfect crystal, by 0.76 eV, so no more than the rest of its depth binds it to the defect.", "F₂ is taken as no richer than at 1000 K and 1 bar, and all else is at 0 K. With the Fermi level less than 1.90 eV below the conduction-band bottom its energy is below zero, so it would form until it had pushed the Fermi level back. No growth is in equilibrium with so unstable a crystal. Its own atoms' chemical potentials are on average 0.07 eV higher than those that are used, and one element's may be many times that, which would shift the formation energies, but not the levels. When neutral it costs about nothing, so it mixes freely with the host.", "The remaining notes are on the crystal's structure and ground state.", "The crystal's relaxation moved far from the starting structure."]}, "run_times": {"this_property": ["Our DFT code, r²SCAN single point (14 atoms, 63 k-points): 5 s on 4 vCPUs (AMD EPYC).", "Our DFT code, HSE06 single point with band energies (14 atoms, 98 k-points, bands at 2 k-points): 72 s on 16 vCPUs (Intel Xeon).", "Our DFT code, r²SCAN single point with band energies (14 atoms, 128 k-points, bands at 4 k-points): 7 s on 4 vCPUs (AMD EPYC).", "Our DFT code, r²SCAN DFPT Γ-point phonons, permittivity and Born charges with their ground state (14 atoms, 147 k-points, further k-points of its own for the field's response): 86 s on 16 vCPUs (Intel Xeon).", "pydefect, finite-size charge corrections, 15 runs: 2 to 3 s each on 4 vCPUs, summing to 39 s.", "Its runs, timed or not, include those on the perfect crystal, and any on an element, but not those behind its hull of competing phases."]}}